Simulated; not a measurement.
{"fragment": "SiCl3", "formula": "SiCl3", "covered_by": "Cl*, 6 in the cell, or 4.4 a nm²", "face": "Mo₃Si(110)", "about": "Part of a network of reactions for the thermal atomic layer deposition of Mo3Si on itself. The slab was cut from the crystal at rev-vdW-DF2's lattice (a = 4.891 Å), and is 6.7 Å thick, with its lowest 44% of atoms held and Si outermost. In rev-vdW-DF2 it had the lowest surface energy of 15 endings of 5 low-index faces that aren't polar, each in its smallest cell, at chemical potentials midway between those of the film's equilibria with its two neighbouring solids. In rev-vdW-DF2's tests of this slab with Cl, CO and an adatom, a finer k-mesh than the energies' moved an energy of adsorption by up to 0.008 eV (0.5%), a wider cell (where the site was the same) by 0.005 eV (0.3%), and more held layers by 0.05 eV (3.1%), where the percentages are of those energies' mean size.", "method": "Plane-wave PAW DFT in our DFT code. rev-vdW-DF2 made the structures and vibrations, from starts that learned potentials proposed, and r²SCAN+rVV10, optB88-vdW and RPBE are single points on those structures. optB88-vdW is close kin to rev-vdW-DF2, so their agreement shows little. RPBE has no dispersion, so it binds large fragments too weakly, to the slab and to each other. A star marks what is adsorbed. Energies are electronic, with no zero-point energy unless they say so. PET-MAD ran with D3 dispersion. The slab is Mo48Si24, with its lowest 32 atoms held, in a cell of 1.35 nm² by 22.5 Å, with a dipole correction. Its k-mesh is 2×2 shifted for structures and 3×3 shifted for energies, which are extrapolated from a Gaussian smearing of 0.2 eV. Each energy had a search for lower electronic states. rev-vdW-DF2's also tested for a magnet, and the other methods have spin only where it found one. In a bond or a structure the slab's atoms are marked (s) and the layer's (l), and z is from the slab's highest atom under the layer alone. Atoms count as bonded within 1.22 times the sum of their covalent radii plus 0.1 Å, and hollows of different stacking aren't told apart. Wavenumbers are with the slab held still, so by the reduced mass the stretch of a bond to one of its atoms is too low, by up to about half where that atom is much the lighter. The layer is held still too, so the stretch of a heavy atom's bond to one of its light atoms can be several times too low. The layer's copies are spectators, and whatever the equation names is added to them. Every structure has that same count, which stay whole on the slab but are arranged anew, and its energy is taken against the layer alone, as its own search arranged it, which needn't be the lowest way. What is added can squeeze the spectators into the rest of a small cell, which can cost more than on a wide face at this coverage. Only a metal atom that is added, bare or in a complex, may bond to spectators, and not if one of its ligands is their like. Any other bond to one counts as another species, and so as another step. Whether such a layer would form, or last at a process's temperature, isn't tested here.", "the_layer_alone_in_rev-vdW-DF2": {"copies_by_their_bonds": {"Cl to 1 Mo and 1 Si": 6}}, "known_errors": ["Against 9 binding energies of H, O and small molecules on Ru, Rh and Ir, derived from measurements, the mean absolute error was 0.33 eV (29% of the mean size) in rev-vdW-DF2, 0.49 (43%) in r²SCAN+rVV10, 0.33 (29%) in optB88-vdW and 0.29 (25%) in RPBE. In rev-vdW-DF2, all of them were too strong. RPBE's error is mostly that of NH₃ and two alkanes, which it binds too weakly or not at all. In rev-vdW-DF2, 7 differences between them of over 0.2 eV (0.61 on average) were 25% off, and 100% had the right sign. So rev-vdW-DF2 missed our pass mark (0.2 eV and 25%, with differences under 50% off and 85% right in sign). Trends between faces are barely tested. No measured case had a halogen, a precursor or a large ligand, or was on Mo or a compound.", "That check is of clean faces. Among spectators only two values were checked, water's binding among O on Ru and CO's barrier to burning among O on Rh (with 0.44 of a layer, against the measured 0.5), and the mean absolute error was 0.18 eV (20% of the mean size) in rev-vdW-DF2, 0.33 (37%) in r²SCAN+rVV10, 0.18 (21%) in optB88-vdW and 0.27 (30%) in RPBE. These are too few for a pass.", "A lower arrangement may exist. A fragment that is no step's reactant has seldom had such a start.", "Of 161 random states and tops on covered faces, a search twice as long from another seed found one lower by over 0.1 eV for 29 (18%), by 1.12 eV at most, and only a higher one for 25. It found one for 1 of the 2 that had none.", "In 14 random cases with no spin in the narrower cells, VASP's r²SCAN+rVV10 gave the saddles' heights over their two ends within 0.008 eV of this program's on average (1.0% of their mean size), and 0.04 eV at worst."], "search": "The learned potential PET-MAD relaxed 64 starts, and then 32 changes to the lowest. Some were set aside, as it bonded to a spectator (5 starts); a spectator rose out of contact with the slab (4 starts); it broke up (1 start). Another learned potential relaxed the lowest again. DFT relaxed 5 of the proposed structures.", "reaction": "3 HCl(g) + SiH4(g) → SiCl3* + 3.5 H2(g)", "its_energy_eV": {"covered": {"rev-vdW-DF2": -3.88, "r²SCAN+rVV10": -3.97, "optB88-vdW": -3.99, "RPBE": -2.46, "range": "1.53 eV, 43% of their mean size (0.11 eV without RPBE)", "signs": "agree"}, "clean": {"rev-vdW-DF2": -3.73, "r²SCAN+rVV10": -3.75, "optB88-vdW": -3.83, "RPBE": -2.56}}, "rise_from_the_clean_face_eV": {"rev-vdW-DF2": -0.15, "r²SCAN+rVV10": -0.22, "optB88-vdW": -0.16, "RPBE": 0.11, "range": "0.33 eV, 206% of their mean size (0.07 eV without RPBE)", "signs": "differ, but only by RPBE's"}, "in_rev-vdW-DF2": {"bonded": "Si to 1 Mo; Cl to 1 Mo", "bonded_on_the_clean_face": "Si to 1 Mo; Cl to 1 Mo", "bonds_to_the_slab_Å": {"Si2–Mo(s)": [2.5], "Cl4–Mo(s)": [2.58]}, "own_bonds_Å": {"Cl1–Si2": 2.1, "Si2–Cl3": 2.09, "Si2–Cl4": 2.28}, "bader_charge_e": -0.44, "bader_charges_e": {"Cl1": -0.72, "Si2": 1.66, "Cl3": -0.72, "Cl4": -0.65}, "work_function_eV": {"the_layer_alone": 5.11, "with_it": 5.33}, "wavenumbers_cm-1": "34 61 72 105 119 165 177 196 245 316 478 490", "to_the_nearest_spectators_Å": ["Cl3–Cl(l) 3.43", "Cl1–Cl(l) 3.57", "Cl3–Cl(l) 4.03"], "structure_Å": "Cl1 0.00 0.00 3.16; Si2 1.53 0.79 1.96; Cl3 3.15 0.84 3.28; Cl4 0.94 2.98 2.09; Mo(s) 1.69 0.14 -0.45; Mo(s) 0.86 3.16 -0.48; Cl(l) 6.11 0.24 1.66; Cl(l) -1.95 -2.61 1.70; Cl(l) 4.46 -2.62 1.69"}, "run_times": ["a search for a fragment's layers with the learned potential PET-MAD (92 atoms): 3,029 s on 16 vCPUs (AMD EPYC).", "anneals by molecular dynamics, and relaxations with a learned potential, and not DFT (78 atoms): 100 s on one shared H100.", "relaxations with a learned potential, and not DFT, 2 runs (78 to 82 atoms): 1 s each on one shared H100.", "rev-vdW-DF2 relaxation of a slab in our DFT code, 10 runs (78 to 82 atoms): 52 to 139 s each on 16 vCPUs (AMD EPYC, Intel Xeon).", "rev-vdW-DF2 single point on a slab in our DFT code, with a search for lower electronic states, 3 runs (78 to 82 atoms): 28 to 553 s each on 16 vCPUs (AMD EPYC, Intel Xeon).", "a search for a fragment's poses with the learned potential PET-MAD (76 atoms): 343 s on 16 vCPUs (AMD EPYC).", "a search for a fragment's poses among spectators with the learned potential PET-MAD (82 atoms): 271 s on 16 vCPUs (Intel Xeon).", "r²SCAN+rVV10 single point on a slab in our DFT code, with a search for lower electronic states, 2 runs (78 to 82 atoms): 134 to 493 s each on 16 vCPUs (AMD EPYC, Intel Xeon).", "optB88-vdW single point on a slab in our DFT code, with a search for lower electronic states, 2 runs (78 to 82 atoms): 61 to 102 s each on 16 vCPUs (AMD EPYC, Intel Xeon).", "RPBE single point on a slab in our DFT code, with a search for lower electronic states, 2 runs (78 to 82 atoms): 48 to 55 s each on 16 vCPUs (AMD EPYC).", "rev-vdW-DF2 force constants of an adsorbate by finite differences in our DFT code (82 atoms): 320 s on 16 vCPUs (AMD EPYC)."]}